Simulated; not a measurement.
{"formula": "BaPdSb2", "space_group": "Cmcm", "property": "electron–phonon coupling and superconductivity", "method": {"name": "Harmonic phonons and their coupling to the electrons by linear response in r²SCAN, without spin–orbit coupling, and then the isotropic Eliashberg equations, with an assumed μ* of 0.13, the conventional value (arXiv:cond-mat/9604124), which we take at the phonons' root mean square energy", "program": "dft", "known_error": "In our tests on 39 superconductors it gave 0.3 to 5.5 times the measured transition temperature, and typically 1.3 times, on 20 its λ was typically 1.5 times the value inferred from experiment, and a few metals that hardly superconduct, or don't, got transitions of up to 12 K."}, "notes": ["The mesh of phonons stands for a supercell 12 Å wide. The electrons' smearing of 0.4 eV, with which the phonons were calculated, can hide a weak charge-density wave. For the sums over the Fermi surface, the phonons and their coupling were interpolated onto a much denser mesh.", "The anisotropic transition temperature is from equations that let the gap vary over the Fermi surface, and follow the density of states away from the Fermi level.", "A transition temperature of zero means that none was found down to 0.1 K."], "caution": "Some of these results are doubtful; see the notes after them.", "values": {"electron_phonon_coupling_lambda": 0.37, "lambda_by_the_element_that_moves": {"Ba": 0.09, "Pd": 0.08, "Sb": 0.2}, "three_lowest_branches_share_of_lambda_percent": 22, "most_strongly_coupled_share_of_the_zone_that_gives_half_of_lambda_percent": 39, "superconducting_temperature_K": 0.0, "superconducting_temperature_at_other_mu_star_K": {"0.10": 0.24, "0.16": 0}, "superconducting_temperature_anisotropic_K": 0.11, "sommerfeld_coefficient_with_phonon_enhancement_mJ_per_K2_per_mol_of_formula_units": 3.6, "states_of_both_spins_at_fermi_level_per_eV_per_atom": 0.28, "plasma_energy_eV": 3.5, "root_mean_square_fermi_speed_1e6_m_per_s": 0.69, "coupling_weighted_logarithmic_mean_phonon_energy_meV": 9.2, "coupling_weighted_root_mean_square_phonon_energy_meV": 11, "lambda_times_mean_square_phonon_energy_meV2": 44, "phonon_energy_below_which_half_of_lambda_lies_meV": 8.8, "highest_phonon_energy_meV": 20}, "structure": {"cell": {"a": 4.911, "b": 18.561, "c": 4.913}, "sites": [["Ba", "4c", 0, 0.1069, 0.25], ["Pd", "4c", 0, 0.3132, 0.25], ["Sb", "4c", 0, 0.4572, 0.25], ["Sb", "4c", 0, 0.7495, 0.25]], "relaxed_in": "r²SCAN+rVV10", "starting_structure": "a calculated one from the Materials Project"}, "ground_state": {"method": "r²SCAN+rVV10", "program": "dft", "energy_above_hull_meV_per_atom": 0, "magnetic_order": "none"}, "notes_on_the_results": {"notes": ["The values aren't for the structure given, but for the one to which it relaxes again in r²SCAN without dispersion forces, where its volume is 1.8% larger.", "The density of states is averaged over much less than 0.1 eV, and a mean over that range differs from it.", "With an eighth of the points on the mesh for the Fermi surface, λ comes out within 1%. The full mesh's density of states is within 3% of the converged one. The phonons' own mesh wasn't refined. The phonons were calculated directly at none of the wavevectors that would double the primitive cell, so an instability there could be missed."]}, "run_times": {"this_property": ["r²SCAN single point, 2 runs (8 atoms): 5 s (48 k-points) and 19 s (400 k-points) on 4 vCPUs (AMD EPYC).", "r²SCAN relaxation (8 atoms, 160 k-points, 5 steps): 10 s on 16 vCPUs (AMD EPYC).", "r²SCAN DFPT electron–phonon coupling with its ground state, Boltzmann resistivity and Eliashberg equations (8 atoms, 243 k-points, 9-point q-mesh, 4,608-point fine k- and q-mesh): 35 min on 60 vCPUs (Intel Xeon).", "Together these used 35 vCPU-hours."]}}